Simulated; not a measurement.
{"material": "WB₂ on Ge(001)", "family": "metallic compounds on silicon and germanium", "design": {"semiconductor": "Ge", "face": "(001)", "contact": "WB2"}, "name": "WB₂ on Ge(001)", "semiconductor": "Ge", "semiconductor_face": "(001)", "contact": "WB2", "contact_structure": "relaxed from COD 1510852", "contact_space_group": "P6_3/mmc", "spin": "none, so any magnetic order is left out", "terminating_element": null, "segregated_element": null, "method": "Periodic cells of alternating semiconductor and contact, each with two interfaces and its own orientation of the contact, which takes the strain. The learned potential PET-MAD chose each cell's endings and arrangement. Our DFT code then relaxed all but the semiconductor's middle in r²SCAN (PAW, 480 eV). A barrier joins r²SCAN's Fermi level to the bulk's HSE06 band edges through the electrostatic potential in that middle, with spin–orbit coupling in the valence edge. It and the interface energy are means of the cell's two interfaces. The interface energy is against the bulk semiconductor and the strained contact, whose strain energy is the learned potential's, at the chemical potentials given, which are in the middle of any range that is left free, and against the pure element for any added atoms. That with no reservoir has each cell at the potentials that favour it least, of those that the two crystals allow. A relaxation has settled once its forces are under 0.12 eV/Å and the next step promises under 0.03 eV, or once they are under 0.35 eV/Å and two steps have gained under 0.03 eV.", "check_against_measurements": {"summary": "This method failed its comparison with measurements on such contacts. Against published barriers of 12 compound contacts on Si and Ge, half of them sputtered nitrides and most with one reading, it was 0.30 eV off (root mean square). The difference between two contacts was 0.36 eV off, which is worse than the 0.26 eV of predicting none, and had the right sign in only 7 of 18 pairs that differ by 0.2 eV or more. Three of the nitrides, including the worst miss, had an amorphous layer at the interface, which the calculation lacks, but it fails without them too. SiGe and interface energies are unchecked. So these values are this method's, and aren't known to be a real contact's.", "properties": {}}, "known_limit": "In the comparison with measurements, six of the seven contacts on Ge whose electron barriers were calculated under 0.35 eV measure 0.49 to 0.60 eV. So a low calculated electron barrier on Ge, or a high one for holes, is probably not a real contact's.", "notes": ["every interface is clean and at 0 K; the search lets the outer 3 to 4 Å of each crystal mix, which for a reactive metal can take up most or all of the contact, as that may be only 11 Å thick", "the search is short and can miss the lowest arrangement, and the barriers have no image lowering or band bending", "the k-mesh is shifted to leave out the zone's centre, so states at a band's very edge aren't sampled; a negative barrier means that the Fermi level lies in the band, and its size is rough", "VASP supplied the band edges' small steps from the k-mesh to the true extrema, and the spin–orbit shift"], "caution": "Some of these results are doubtful; see the notes after them.", "electron_barrier_eV": 0.49, "hole_barrier_eV": 0.16, "hse06_band_gap_eV": 0.65, "interface_energy_J_per_m2": 1.79, "interface_energy_with_no_reservoir_J_per_m2": 2.29, "values_are": "means over the cells", "cells_without_a_result": 0, "barrier_standard_error_eV": 0.1, "barrier_standard_error_is": "from the 0.14 eV by which such a contact's cells usually scatter", "chemical_potentials_against_the_elements_eV": {"Ge": 0.0, "W": -0.5, "B": -0.25}, "cells": [{"contact_face": "(0001)", "contact_strains_percent": [-0.2, -4.0], "area_angstrom2": 112.7, "formula": "B150Ge112W61", "electron_barrier_eV": 0.43, "hole_barrier_eV": 0.22, "interface_energy_J_per_m2": 1.74, "rough_electron_barriers_at_the_semiconductors_upper_and_lower_faces_from_the_field_in_its_middle_eV": [0.54, 0.32], "k_mesh": [4, 2, 1], "largest_force_eV_per_angstrom": 0.036, "relaxation_settled": true, "thickest_mixed_layer_angstrom": 0.0, "contact_atoms": 211, "contact_atoms_over_3.6_angstrom_from_the_semiconductors": 154, "structure_from_the_learned_potential": {"lattice_angstrom": [[4.013, 8.027, 0.0], [-12.04, 4.013, 0.0], [4.677, 1.58, 39.555]], "species": ["B", "B", "B", "B", "B", "B", "B", "B", "B", "B", "B", "B", "B", "B", "B", "W", "W", "W", "W", "W", "W", "W", "W", "W", "W", "W", "W", "W", "W", "W", "B", "B", "B", "B", "B", "B", "B", "B", "B", "B", "B", "B", "B", "B", "B", "B", "B", "B", "B", "B", "B", "B", "B", "B", "B", "B", "B", "B", "B", "B", "W", "Ge", "Ge", "Ge", "Ge", "Ge", "Ge", "Ge", "Ge", "Ge", "Ge", "Ge", "Ge", "Ge", "Ge", "Ge", "Ge", "Ge", "Ge", "Ge", "Ge", "Ge", "Ge", "Ge", "Ge", "Ge", "Ge", "Ge", "Ge", "Ge", "Ge", "Ge", "Ge", "Ge", "Ge", "Ge", "Ge", "Ge", "Ge", "Ge", "Ge", "Ge", "Ge", "Ge", "Ge", "Ge", "Ge", "Ge", "Ge", "Ge", "Ge", "Ge", "Ge", "Ge", "Ge", "Ge", "Ge", "Ge", "Ge", "Ge", "Ge", "Ge", "Ge", "Ge", "Ge", "Ge", "Ge", "Ge", "Ge", "Ge", "Ge", "Ge", "Ge", "Ge", "Ge", "Ge", "Ge", "Ge", "Ge", "Ge", "Ge", "Ge", "Ge", "Ge", "Ge", "Ge", "Ge", "Ge", "Ge", "Ge", "Ge", "Ge", "Ge", "Ge", "Ge", "Ge", "Ge", "Ge", "Ge", "Ge", "Ge", "Ge", "Ge", "Ge", "Ge", "Ge", "Ge", "Ge", "Ge", "Ge", "Ge", "Ge", "Ge", "B", "B", "B", "B", "B", "B", "B", "B", "B", "B", "B", "B", "B", "B", "B", "B", "B", "B", "B", "B", "B", "B", "B", "B", "B", "B", "B", "B", "B", "B", "W", "W", "W", "W", "W", "W", "W", "W", "W", "W", "W", "W", "W", "W", "W", "B", "B", "B", "B", "B", "B", "B", "B", "B", "B", "B", "B", "B", "B", "B", "B", "B", "B", "B", "B", "B", "B", "B", "B", "B", "B", "B", "B", "B", "B", "W", "W", "W", "W", "W", "W", "W", "W", "W", "W", "W", "W", "W", "W", "W", "B", "B", "B", "B", "B", "B", "B", "B", "B", "B", "B", "B", "B", "B", "B", "B", "B", "B", "B", "B", "B", "B", "B", "B", "B", "B", "B", "B", "B", "B", "W", "W", "W", "W", "W", "W", "W", "W", "W", "W", "W", "W", "W", "W", "W", "B", "B", "B", "B", "B", "B", "B", "B", "B", "B", "B", "B", "B", "B", "B"], "cartesian_positions_angstrom": [[0.619, 2.964, -15.2], [0.353, 8.048, -15.2], [-8.47, 7.252, -15.2], [-0.713, 0.288, -15.198], [-3.93, 5.098, -15.196], [-9.815, 4.573, -15.198], [-2.326, 2.692, -15.196], [-4.195, 10.181, -15.2], [-5.525, 7.518, -15.197], [-2.596, 7.781, -15.197], [1.959, 5.638, -15.19], [-7.141, 9.921, -15.193], [-5.269, 2.422, -15.194], [-6.869, 4.839, -15.191], [-0.988, 5.366, -15.189], [-5.746, 10.897, -13.625], [-2.247, 1.008, -13.62], [-10.014, 7.951, -13.616], [-2.531, 6.081, -13.615], [-0.932, 3.655, -13.615], [-1.184, 8.762, -13.618], [-7.061, 8.239, -13.617], [-5.463, 5.824, -13.612], [-3.871, 3.395, -13.608], [-6.789, 3.138, -13.614], [-11.35, 5.296, -13.608], [-8.411, 5.56, -13.603], [0.419, 6.35, -13.6], [-4.122, 8.485, -13.612], [-8.677, 10.628, -13.597], [0.506, 4.646, -12.021], [-2.454, 4.383, -12.021], [-8.498, 7.255, -12.017], [-8.313, 3.886, -12.006], [-5.365, 4.139, -12.007], [-9.841, 4.556, -12.0], [-8.575, 8.919, -11.991], [-0.75, 0.273, -11.993], [0.328, 8.028, -11.985], [0.58, 2.979, -11.993], [-2.598, 7.76, -11.994], [1.857, 7.342, -11.986], [-7.242, 11.647, -11.985], [-4.226, 10.242, -12.005], [-3.963, 5.089, -11.974], [-5.552, 7.517, -11.982], [-1.041, 5.349, -11.96], [-5.65, 9.237, -11.975], [-1.077, 7.056, -11.963], [-2.68, 9.49, -11.968], [-6.891, 4.835, -11.957], [-3.755, 1.673, -11.955], [-2.386, 2.684, -11.941], [-6.962, 6.546, -11.94], [1.932, 5.631, -11.893], [-5.267, 2.435, -11.894], [-7.197, 9.94, -11.888], [-9.927, 6.268, -11.862], [-4.022, 6.776, -11.871], [-0.804, 1.977, -11.871], [-4.118, 8.568, -10.552], [-1.794, 2.121, -9.97], [-0.912, 5.995, -9.902], [-7.111, 5.86, -9.895], [-6.341, 9.95, -9.882], [-6.025, 2.058, -9.881], [1.575, 5.976, -9.816], [-9.589, 6.011, -9.791], [-1.925, 7.938, -8.686], [-6.117, 7.822, -8.653], [1.994, 8.092, -8.602], [-1.847, 4.1, -8.554], [-10.096, 3.974, -8.518], [-6.102, 4.061, -8.513], [-9.995, 8.017, -8.428], [-4.007, 8.005, -7.262], [-3.975, 4.085, -7.208], [0.007, 8.1, -7.113], [3.964, 8.053, -7.114], [-8.079, 3.936, -7.061], [-7.992, 8.044, -7.033], [0.045, 3.987, -7.011], [-0.002, 1.985, -5.641], [0.009, 6.06, -5.682], [-8.032, 5.988, -5.67], [-8.022, 10.071, -5.668], [-4.014, 2.085, -5.712], [-4.005, 6.046, -5.726], [-4.019, 9.957, -5.696], [-6.02, 10.033, -4.257], [-10.033, 6.02, -4.257], [-6.02, 2.007, -4.257], [-6.02, 6.02, -4.257], [2.007, 6.02, -4.257], [-2.007, 2.007, -4.257], [-2.007, 6.02, -4.257], [-10.033, 4.013, -2.838], [-10.033, 8.027, -2.838], [-6.02, 4.013, -2.838], [-6.02, 8.027, -2.838], [2.007, 8.027, -2.838], [-2.007, 4.013, -2.838], [-2.007, 8.027, -2.838], [-4.013, 8.027, -1.419], [-8.027, 4.013, -1.419], [0.0, 8.027, -1.419], [-4.013, 4.013, -1.419], [-8.027, 8.027, -1.419], [0.0, 0.0, -1.419], [0.0, 4.013, -1.419], [-4.013, 10.033, 0.0], [-8.027, 6.02, 0.0], [-4.013, 2.007, 0.0], [-4.013, 6.02, 0.0], [-8.027, 10.033, 0.0], [0.0, 2.007, 0.0], [0.0, 6.02, 0.0], [-2.007, 6.02, 1.419], [-6.02, 2.007, 1.419], [2.007, 6.02, 1.419], [-2.007, 2.007, 1.419], [-6.02, 6.02, 1.419], [-6.02, 10.033, 1.419], [-10.033, 6.02, 1.419], [-2.007, 8.027, 2.838], [-6.02, 4.013, 2.838], [2.007, 8.027, 2.838], [-2.007, 4.013, 2.838], [-6.02, 8.027, 2.838], [-10.033, 4.013, 2.838], [-10.033, 8.027, 2.838], [0.0, 4.013, 4.257], [0.0, 8.027, 4.257], [-8.027, 8.027, 4.257], [0.0, 0.0, 4.257], [-4.013, 4.013, 4.257], [-4.013, 8.027, 4.257], [-8.027, 4.013, 4.257], [-0.005, 6.021, 5.699], [-4.026, 1.999, 5.673], [-8.038, 10.037, 5.692], [0.008, 2.001, 5.69], [-4.01, 6.02, 5.684], [-4.019, 10.03, 5.671], [-8.031, 6.033, 5.681], [-6.035, 2.021, 7.089], [-2.02, 1.922, 7.092], [-6.025, 6.084, 7.102], [-6.019, 9.99, 7.102], [-2.016, 5.939, 7.128], [-10.021, 6.065, 7.128], [2.001, 6.096, 7.143], [-2.043, 8.003, 8.46], [-10.025, 3.985, 8.461], [-6.009, 4.076, 8.477], [-2.012, 3.859, 8.535], [2.022, 4.111, 8.547], [-6.023, 8.034, 8.634], [1.977, 8.058, 8.684], [-8.025, 4.02, 9.872], [-4.051, 3.89, 9.952], [0.014, 3.976, 9.966], [-11.936, 4.145, 9.995], [-3.971, 7.958, 10.008], [-0.155, 8.019, 10.032], [-8.048, 8.116, 10.067], [-0.77, 5.927, 11.242], [-3.336, 5.864, 11.242], [-3.499, 10.058, 11.245], [-8.552, 5.996, 11.248], [0.974, 2.1, 11.311], [-5.008, 1.984, 11.314], [-7.946, 10.219, 11.451], [-3.895, 10.519, 13.309], [-6.829, 10.242, 13.314], [-3.637, 5.452, 13.329], [2.256, 5.946, 13.355], [-8.104, 5.872, 13.335], [-0.67, 5.704, 13.35], [-4.938, 2.77, 13.379], [0.903, 3.295, 13.402], [-0.864, 9.085, 13.404], [-11.082, 5.594, 13.404], [-2.021, 3.031, 13.42], [0.748, 6.69, 13.427], [-5.246, 7.847, 13.419], [-3.822, 8.805, 13.423], [-8.399, 10.966, 13.419], [-6.551, 5.158, 13.423], [-9.451, 3.212, 13.426], [-1.96, 1.334, 13.435], [-5.183, 6.161, 13.433], [-9.719, 8.271, 13.434], [-6.78, 8.533, 13.445], [-2.288, 8.117, 13.45], [0.672, 8.375, 13.456], [-6.479, 3.482, 13.452], [-8.19, 7.583, 13.458], [-2.22, 6.442, 13.466], [-0.622, 3.993, 13.466], [-9.53, 4.883, 13.461], [-3.53, 3.743, 13.466], [-0.455, 0.616, 13.48], [-5.33, 9.542, 15.045], [-9.622, 6.59, 15.047], [-2.387, 9.816, 15.047], [-7.999, 4.184, 15.052], [-2.118, 4.738, 15.062], [-0.763, 7.393, 15.069], [0.811, 4.994, 15.071], [-3.459, 2.05, 15.07], [-8.28, 9.28, 15.068], [-10.958, 3.898, 15.067], [-6.68, 6.857, 15.068], [-5.042, 4.469, 15.07], [-0.519, 2.313, 15.075], [-3.74, 7.12, 15.073], [2.161, 7.653, 15.085], [-8.08, 5.878, 16.638], [-3.794, 8.832, 16.642], [-11.018, 5.607, 16.644], [-0.852, 9.095, 16.647], [-6.463, 3.481, 16.644], [-6.733, 8.559, 16.648], [-9.411, 3.206, 16.645], [-0.585, 4.014, 16.654], [-5.134, 6.151, 16.65], [-2.188, 6.424, 16.654], [-9.684, 8.289, 16.651], [-8.341, 10.962, 16.655], [0.754, 6.681, 16.657], [-3.519, 3.748, 16.655], [-1.923, 1.33, 16.659], [2.161, 7.659, 17.306], [-0.515, 2.308, 17.3], [-3.458, 2.044, 17.298], [-2.388, 9.805, 17.286], [0.822, 4.985, 17.299], [-2.118, 4.724, 17.296], [-5.06, 4.454, 17.296], [-8.005, 4.183, 17.286], [-10.947, 3.912, 17.294], [-0.782, 7.396, 17.297], [-3.727, 7.13, 17.295], [-6.671, 6.857, 17.293], [-9.614, 6.587, 17.288], [-5.33, 9.534, 17.285], [-8.274, 9.263, 17.297], [-8.344, 10.965, 18.874], [-11.02, 5.613, 18.867], [-1.924, 1.334, 18.875], [-0.855, 9.095, 18.869], [-9.683, 8.288, 18.868], [-0.586, 4.011, 18.873], [-3.528, 3.745, 18.871], [-6.472, 3.477, 18.864], [-9.414, 3.207, 18.865], [0.751, 6.685, 18.876], [-2.192, 6.421, 18.872], [-5.135, 6.152, 18.872], [-8.078, 5.882, 18.864], [-3.797, 8.829, 18.866], [-6.738, 8.558, 18.866], [-0.406, 0.62, 20.505], [0.93, 3.296, 20.504], [-2.013, 3.031, 20.505], [-4.958, 2.765, 20.502], [2.268, 5.971, 20.506], [-0.676, 5.706, 20.506], [-3.619, 5.441, 20.504], [-6.562, 5.172, 20.502], [-9.504, 4.902, 20.504], [0.662, 8.381, 20.504], [-2.282, 8.116, 20.504], [-5.224, 7.848, 20.504], [-8.167, 7.577, 20.503], [-3.886, 10.523, 20.503], [-6.828, 10.254, 20.505], [2.189, 7.668, 20.507], [-0.486, 2.317, 20.505], [-3.431, 2.052, 20.502], [-2.361, 9.812, 20.502], [0.851, 4.993, 20.506], [-2.093, 4.728, 20.506], [-5.036, 4.461, 20.504], [-7.978, 4.192, 20.502], [-10.92, 3.923, 20.506], [-0.756, 7.403, 20.506], [-3.698, 7.138, 20.505], [-6.641, 6.868, 20.504], [-9.583, 6.598, 20.504], [-5.302, 9.544, 20.504], [-8.245, 9.274, 20.505], [-8.347, 10.965, 22.142], [-11.023, 5.614, 22.14], [-1.926, 1.334, 22.136], [-0.853, 9.096, 22.137], [-9.685, 8.29, 22.138], [-0.588, 4.01, 22.138], [-3.53, 3.743, 22.136], [-6.475, 3.477, 22.136], [-9.416, 3.208, 22.143], [0.749, 6.684, 22.14], [-2.192, 6.42, 22.142], [-5.135, 6.153, 22.14], [-8.077, 5.882, 22.14], [-3.796, 8.829, 22.141], [-6.741, 8.559, 22.139], [2.154, 7.659, 23.712], [-0.521, 2.308, 23.709], [-3.46, 2.045, 23.69], [-2.386, 9.807, 23.711], [0.818, 4.983, 23.714], [-2.123, 4.716, 23.712], [-5.066, 4.451, 23.708], [-8.01, 4.182, 23.718], [-10.954, 3.913, 23.718], [-0.783, 7.397, 23.714], [-3.727, 7.13, 23.717], [-6.671, 6.86, 23.714], [-9.614, 6.59, 23.709], [-5.334, 9.536, 23.713], [-8.279, 9.264, 23.713]]}, "structure_relaxed_in_r2scan": {"lattice_angstrom": [[4.013, 8.027, 0.0], [-12.04, 4.013, 0.0], [4.681, 1.587, 39.516]], "species": ["B", "B", "B", "B", "B", "B", "B", "B", "B", "B", "B", "B", "B", "B", "B", "W", "W", "W", "W", "W", "W", "W", "W", "W", "W", "W", "W", "W", "W", "W", "B", "B", "B", "B", "B", "B", "B", "B", "B", "B", "B", "B", "B", "B", "B", "B", "B", "B", "B", "B", "B", "B", "B", "B", "B", "B", "B", "B", "B", "B", "W", "Ge", "Ge", "Ge", "Ge", "Ge", "Ge", "Ge", "Ge", "Ge", "Ge", "Ge", "Ge", "Ge", "Ge", "Ge", "Ge", "Ge", "Ge", "Ge", "Ge", "Ge", "Ge", "Ge", "Ge", "Ge", "Ge", "Ge", "Ge", "Ge", "Ge", "Ge", "Ge", "Ge", "Ge", "Ge", "Ge", "Ge", "Ge", "Ge", "Ge", "Ge", "Ge", "Ge", "Ge", "Ge", "Ge", "Ge", "Ge", "Ge", "Ge", "Ge", "Ge", "Ge", "Ge", "Ge", "Ge", "Ge", "Ge", "Ge", "Ge", "Ge", "Ge", "Ge", "Ge", "Ge", "Ge", "Ge", "Ge", "Ge", "Ge", "Ge", "Ge", "Ge", "Ge", "Ge", "Ge", "Ge", "Ge", "Ge", "Ge", "Ge", "Ge", "Ge", "Ge", "Ge", "Ge", "Ge", "Ge", "Ge", "Ge", "Ge", "Ge", "Ge", "Ge", "Ge", "Ge", "Ge", "Ge", "Ge", "Ge", "Ge", "Ge", "Ge", "Ge", "Ge", "Ge", "Ge", "Ge", "Ge", "Ge", "Ge", "Ge", "B", "B", "B", "B", "B", "B", "B", "B", "B", "B", "B", "B", "B", "B", "B", "B", "B", "B", "B", "B", "B", "B", "B", "B", "B", "B", "B", "B", "B", "B", "W", "W", "W", "W", "W", "W", "W", "W", "W", "W", "W", "W", "W", "W", "W", "B", "B", "B", "B", "B", "B", "B", "B", "B", "B", "B", "B", "B", "B", "B", "B", "B", "B", "B", "B", "B", "B", "B", "B", "B", "B", "B", "B", "B", "B", "W", "W", "W", "W", "W", "W", "W", "W", "W", "W", "W", "W", "W", "W", "W", "B", "B", "B", "B", "B", "B", "B", "B", "B", "B", "B", "B", "B", "B", "B", "B", "B", "B", "B", "B", "B", "B", "B", "B", "B", "B", "B", "B", "B", "B", "W", "W", "W", "W", "W", "W", "W", "W", "W", "W", "W", "W", "W", "W", "W", "B", "B", "B", "B", "B", "B", "B", "B", "B", "B", "B", "B", "B", "B", "B"], "cartesian_positions_angstrom": [[0.619, 2.974, -15.166], [0.353, 8.057, -15.173], [-8.476, 7.261, -15.17], [-0.714, 0.299, -15.168], [-3.928, 5.104, -15.176], [-9.814, 4.584, -15.175], [-2.322, 2.702, -15.164], [-4.196, 10.192, -15.175], [-5.528, 7.526, -15.169], [-2.594, 7.792, -15.165], [1.958, 5.65, -15.16], [-7.137, 9.935, -15.167], [-5.269, 2.435, -15.17], [-6.872, 4.852, -15.171], [-0.987, 5.38, -15.166], [-5.741, 10.897, -13.603], [-2.24, 1.014, -13.592], [-10.018, 7.954, -13.575], [-2.546, 6.086, -13.585], [-0.923, 3.661, -13.586], [-1.176, 8.78, -13.585], [-7.054, 8.257, -13.585], [-5.443, 5.832, -13.582], [-3.877, 3.408, -13.576], [-6.781, 3.142, -13.588], [-11.344, 5.308, -13.574], [-8.402, 5.567, -13.56], [0.418, 6.367, -13.564], [-4.123, 8.487, -13.611], [-8.662, 10.644, -13.563], [0.5, 4.656, -12.012], [-2.455, 4.396, -12.0], [-8.501, 7.265, -12.01], [-8.314, 3.882, -12.027], [-5.364, 4.145, -11.983], [-9.839, 4.564, -11.971], [-8.582, 8.936, -11.987], [-0.746, 0.287, -11.984], [0.328, 8.05, -11.982], [0.587, 2.982, -11.977], [-2.607, 7.776, -12.004], [1.849, 7.359, -11.967], [-7.241, 11.65, -11.971], [-4.221, 10.228, -12.019], [-3.96, 5.089, -11.956], [-5.558, 7.514, -11.983], [-1.039, 5.37, -11.947], [-5.657, 9.229, -11.953], [-1.086, 7.075, -11.973], [-2.674, 9.494, -11.944], [-6.885, 4.841, -11.928], [-3.752, 1.696, -11.909], [-2.368, 2.7, -11.965], [-6.974, 6.548, -11.959], [1.924, 5.647, -11.887], [-5.274, 2.439, -11.874], [-7.189, 9.946, -11.865], [-9.923, 6.272, -11.864], [-4.031, 6.767, -11.839], [-0.802, 1.985, -11.865], [-4.116, 8.564, -10.544], [-1.873, 2.074, -9.981], [-0.975, 5.96, -9.858], [-7.052, 5.832, -9.87], [-6.286, 9.954, -9.859], [-6.108, 2.061, -9.838], [1.524, 5.939, -9.798], [-9.537, 5.975, -9.787], [-1.88, 7.93, -8.67], [-6.148, 7.812, -8.659], [1.992, 8.037, -8.589], [-1.869, 4.052, -8.555], [-10.092, 3.972, -8.499], [-6.08, 4.052, -8.485], [-10.0, 7.98, -8.447], [-4.0, 7.983, -7.277], [-3.971, 4.082, -7.18], [0.027, 8.089, -7.084], [3.967, 8.05, -7.099], [-8.071, 3.935, -7.05], [-8.011, 8.056, -7.033], [0.037, 3.955, -7.022], [-0.003, 1.981, -5.63], [0.008, 6.03, -5.687], [-8.033, 5.995, -5.674], [-8.027, 10.068, -5.658], [-4.012, 2.079, -5.7], [-4.006, 6.038, -5.712], [-4.019, 9.95, -5.702], [-6.02, 10.033, -4.257], [-10.033, 6.02, -4.257], [-6.02, 2.007, -4.257], [-6.02, 6.02, -4.257], [2.007, 6.02, -4.257], [-2.007, 2.007, -4.257], [-2.007, 6.02, -4.257], [-10.033, 4.013, -2.838], [-10.033, 8.027, -2.838], [-6.02, 4.013, -2.838], [-6.02, 8.027, -2.838], [2.007, 8.027, -2.838], [-2.007, 4.013, -2.838], [-2.007, 8.027, -2.838], [-4.013, 8.027, -1.419], [-8.027, 4.013, -1.419], [0.0, 8.027, -1.419], [-4.013, 4.013, -1.419], [-8.027, 8.027, -1.419], [0.0, 0.0, -1.419], [0.0, 4.013, -1.419], [-4.013, 10.033, 0.0], [-8.027, 6.02, 0.0], [-4.013, 2.007, 0.0], [-4.013, 6.02, 0.0], [-8.027, 10.033, 0.0], [0.0, 2.007, 0.0], [0.0, 6.02, 0.0], [-2.007, 6.02, 1.419], [-6.02, 2.007, 1.419], [2.007, 6.02, 1.419], [-2.007, 2.007, 1.419], [-6.02, 6.02, 1.419], [-6.02, 10.033, 1.419], [-10.033, 6.02, 1.419], [-2.007, 8.027, 2.838], [-6.02, 4.013, 2.838], [2.007, 8.027, 2.838], [-2.007, 4.013, 2.838], [-6.02, 8.027, 2.838], [-10.033, 4.013, 2.838], [-10.033, 8.027, 2.838], [0.0, 4.013, 4.257], [0.0, 8.027, 4.257], [-8.027, 8.027, 4.257], [0.0, 0.0, 4.257], [-4.013, 4.013, 4.257], [-4.013, 8.027, 4.257], [-8.027, 4.013, 4.257], [-0.008, 6.014, 5.698], [-4.028, 1.997, 5.676], [-8.033, 10.032, 5.687], [0.009, 1.996, 5.691], [-4.011, 6.014, 5.684], [-4.011, 10.025, 5.664], [-8.038, 6.027, 5.676], [-6.036, 2.003, 7.094], [-2.018, 1.916, 7.086], [-6.033, 6.052, 7.089], [-6.009, 9.973, 7.084], [-2.018, 5.917, 7.129], [-10.021, 6.024, 7.13], [2.006, 6.07, 7.13], [-2.037, 7.975, 8.449], [-10.017, 3.941, 8.465], [-6.028, 4.057, 8.484], [-2.019, 3.837, 8.558], [2.015, 4.074, 8.527], [-6.017, 8.012, 8.605], [1.985, 8.035, 8.662], [-8.032, 3.982, 9.906], [-4.078, 3.881, 9.964], [0.031, 3.937, 9.976], [-11.935, 4.065, 9.989], [-3.97, 7.929, 9.992], [-0.139, 7.967, 10.017], [-8.05, 8.06, 10.032], [-0.779, 5.886, 11.211], [-3.312, 5.847, 11.218], [-3.452, 9.999, 11.23], [-8.588, 5.975, 11.238], [0.928, 2.018, 11.27], [-4.948, 1.922, 11.277], [-8.032, 10.151, 11.473], [-3.894, 10.541, 13.32], [-6.832, 10.26, 13.325], [-3.638, 5.463, 13.33], [2.255, 5.971, 13.316], [-8.111, 5.894, 13.34], [-0.681, 5.724, 13.359], [-4.947, 2.792, 13.394], [0.893, 3.32, 13.407], [-0.859, 9.111, 13.391], [-11.079, 5.622, 13.404], [-2.025, 3.041, 13.4], [0.746, 6.704, 13.412], [-5.248, 7.856, 13.413], [-3.816, 8.831, 13.387], [-8.388, 10.981, 13.442], [-6.561, 5.183, 13.423], [-9.445, 3.224, 13.426], [-1.959, 1.349, 13.414], [-5.175, 6.174, 13.419], [-9.722, 8.296, 13.438], [-6.775, 8.554, 13.422], [-2.293, 8.13, 13.471], [0.668, 8.392, 13.435], [-6.481, 3.502, 13.448], [-8.194, 7.602, 13.451], [-2.221, 6.454, 13.475], [-0.622, 4.012, 13.455], [-9.533, 4.902, 13.462], [-3.533, 3.756, 13.459], [-0.458, 0.637, 13.461], [-5.327, 9.563, 15.015], [-9.623, 6.615, 15.021], [-2.383, 9.836, 15.021], [-7.998, 4.198, 15.024], [-2.121, 4.746, 15.037], [-0.757, 7.411, 15.04], [0.815, 5.015, 15.044], [-3.449, 2.069, 15.045], [-8.284, 9.296, 15.042], [-10.952, 3.911, 15.041], [-6.67, 6.882, 15.041], [-5.042, 4.486, 15.045], [-0.523, 2.329, 15.052], [-3.742, 7.137, 15.046], [2.156, 7.671, 15.053], [-8.08, 5.899, 16.615], [-3.798, 8.85, 16.62], [-11.023, 5.626, 16.623], [-0.852, 9.115, 16.626], [-6.466, 3.5, 16.619], [-6.737, 8.578, 16.627], [-9.414, 3.227, 16.621], [-0.585, 4.033, 16.629], [-5.135, 6.171, 16.625], [-2.192, 6.44, 16.628], [-9.686, 8.306, 16.63], [-8.341, 10.98, 16.626], [0.751, 6.701, 16.631], [-3.524, 3.766, 16.632], [-1.924, 1.349, 16.637], [2.163, 7.682, 17.249], [-0.511, 2.329, 17.242], [-3.457, 2.064, 17.244], [-2.387, 9.824, 17.231], [0.824, 5.002, 17.242], [-2.116, 4.742, 17.239], [-5.06, 4.475, 17.24], [-8.006, 4.206, 17.23], [-10.946, 3.934, 17.239], [-0.782, 7.416, 17.239], [-3.725, 7.152, 17.24], [-6.67, 6.88, 17.236], [-9.614, 6.606, 17.23], [-5.327, 9.555, 17.228], [-8.274, 9.281, 17.239], [-8.339, 10.979, 18.848], [-11.018, 5.63, 18.841], [-1.92, 1.35, 18.852], [-0.855, 9.118, 18.848], [-9.684, 8.304, 18.848], [-0.582, 4.026, 18.856], [-3.529, 3.761, 18.852], [-6.472, 3.496, 18.845], [-9.412, 3.222, 18.838], [0.757, 6.694, 18.849], [-2.19, 6.434, 18.838], [-5.134, 6.166, 18.838], [-8.077, 5.897, 18.844], [-3.795, 8.851, 18.848], [-6.734, 8.578, 18.847], [-0.404, 0.636, 20.493], [0.934, 3.312, 20.49], [-2.011, 3.046, 20.482], [-4.957, 2.78, 20.479], [2.272, 5.987, 20.489], [-0.675, 5.721, 20.493], [-3.618, 5.457, 20.486], [-6.56, 5.188, 20.487], [-9.501, 4.918, 20.489], [0.665, 8.396, 20.48], [-2.281, 8.131, 20.486], [-5.222, 7.864, 20.485], [-8.165, 7.593, 20.478], [-3.885, 10.54, 20.485], [-6.826, 10.27, 20.49], [2.189, 7.683, 20.482], [-0.486, 2.334, 20.488], [-3.431, 2.068, 20.484], [-2.363, 9.828, 20.489], [0.85, 5.009, 20.491], [-2.094, 4.744, 20.488], [-5.038, 4.478, 20.486], [-7.979, 4.209, 20.486], [-10.921, 3.94, 20.482], [-0.755, 7.418, 20.482], [-3.699, 7.153, 20.484], [-6.641, 6.883, 20.482], [-9.584, 6.613, 20.487], [-5.303, 9.559, 20.495], [-8.244, 9.289, 20.487], [-8.344, 10.979, 22.125], [-11.02, 5.634, 22.124], [-1.921, 1.346, 22.122], [-0.85, 9.108, 22.123], [-9.676, 8.302, 22.128], [-0.585, 4.023, 22.123], [-3.526, 3.762, 22.122], [-6.468, 3.494, 22.123], [-9.415, 3.224, 22.127], [0.758, 6.702, 22.128], [-2.185, 6.438, 22.123], [-5.136, 6.173, 22.12], [-8.073, 5.897, 22.126], [-3.793, 8.848, 22.139], [-6.738, 8.573, 22.137], [2.163, 7.676, 23.729], [-0.513, 2.327, 23.728], [-3.454, 2.063, 23.709], [-2.387, 9.826, 23.729], [0.823, 5.0, 23.733], [-2.119, 4.74, 23.731], [-5.061, 4.474, 23.727], [-8.006, 4.201, 23.743], [-10.951, 3.932, 23.744], [-0.781, 7.412, 23.727], [-3.724, 7.147, 23.741], [-6.666, 6.876, 23.735], [-9.61, 6.605, 23.733], [-5.331, 9.557, 23.735], [-8.273, 9.285, 23.735]]}}, {"contact_face": "(0001)", "contact_strains_percent": [4.8, -2.1], "area_angstrom2": 96.6, "formula": "B168Ge102W72", "electron_barrier_eV": 0.56, "hole_barrier_eV": 0.1, "interface_energy_J_per_m2": 1.84, "rough_electron_barriers_at_the_semiconductors_upper_and_lower_faces_from_the_field_in_its_middle_eV": [0.48, 0.63], "k_mesh": [4, 4, 1], "largest_force_eV_per_angstrom": 0.07, "relaxation_settled": true, "thickest_mixed_layer_angstrom": 0.0, "contact_atoms": 240, "contact_atoms_over_3.6_angstrom_from_the_semiconductors": 192, "structure_from_the_learned_potential": {"lattice_angstrom": [[4.013, 8.027, 0.0], [-8.027, 8.027, 0.0], [0.898, 3.129, 47.691]], "species": ["B", "B", "B", "B", "B", "B", "B", "B", "B", "B", "B", "B", "W", "W", "W", "W", "W", "W", "W", "W", "W", "W", "W", "W", "B", "B", "B", "B", "B", "B", "B", "B", "B", "B", "B", "B", "B", "B", "B", "B", "B", "B", "B", "B", "B", "B", "B", "B", "Ge", "Ge", "Ge", "Ge", "Ge", "Ge", "Ge", "Ge", "Ge", "Ge", "Ge", "Ge", "Ge", "Ge", "Ge", "Ge", "Ge", "Ge", "Ge", "Ge", "Ge", "Ge", "Ge", "Ge", "Ge", "Ge", "Ge", "Ge", "Ge", "Ge", "Ge", "Ge", "Ge", "Ge", "Ge", "Ge", "Ge", "Ge", "Ge", "Ge", "Ge", "Ge", "Ge", "Ge", "Ge", "Ge", "Ge", "Ge", "Ge", "Ge", "Ge", "Ge", "Ge", "Ge", "Ge", "Ge", "Ge", "Ge", "Ge", "Ge", "Ge", "Ge", "Ge", "Ge", "Ge", "Ge", "Ge", "Ge", "Ge", "Ge", "Ge", "Ge", "Ge", "Ge", "Ge", "Ge", "Ge", "Ge", "Ge", "Ge", "Ge", "Ge", "Ge", "Ge", "Ge", "Ge", "Ge", "Ge", "Ge", "Ge", "Ge", "Ge", "Ge", "Ge", "Ge", "Ge", "Ge", "Ge", "Ge", "Ge", "Ge", "Ge", "B", "B", "B", "B", "B", "B", "B", "B", "B", "B", "B", "B", "B", "B", "B", "B", "B", "B", "B", "B", "B", "B", "B", "B", "W", "W", "W", "W", "W", "W", "W", "W", "W", "W", "W", "W", "B", "B", "B", "B", "B", "B", "B", "B", "B", "B", "B", "B", "B", "B", "B", "B", "B", "B", "B", "B", "B", "B", "B", "B", "W", "W", "W", "W", "W", "W", "W", "W", "W", "W", "W", "W", "B", "B", "B", "B", "B", "B", "B", "B", "B", "B", "B", "B", "B", "B", "B", "B", "B", "B", "B", "B", "B", "B", "B", "B", "W", "W", "W", "W", "W", "W", "W", "W", "W", "W", "W", "W", "B", "B", "B", "B", "B", "B", "B", "B", "B", "B", "B", "B", "B", "B", "B", "B", "B", "B", "B", "B", "B", "B", "B", "B", "W", "W", "W", "W", "W", "W", "W", "W", "W", "W", "W", "W", "B", "B", "B", "B", "B", "B", "B", "B", "B", "B", "B", "B", "B", "B", "B", "B", "B", "B", "B", "B", "B", "B", "B", "B", "W", "W", "W", "W", "W", "W", "W", "W", "W", "W", "W", "W", "B", "B", "B", "B", "B", "B", "B", "B", "B", "B", "B", "B"], "cartesian_positions_angstrom": [[2.243, 6.264, -16.621], [0.917, 3.583, -16.618], [-2.103, 3.593, -16.612], [-2.434, 8.94, -16.606], [-5.454, 8.94, -16.607], [-1.108, 11.617, -16.605], [0.581, 8.936, -16.61], [-2.771, 14.292, -16.605], [-0.433, 0.912, -16.611], [-4.109, 11.604, -16.604], [-0.768, 6.264, -16.6], [-3.775, 6.264, -16.588], [-0.555, 2.687, -15.056], [2.116, 8.026, -15.06], [-4.248, 13.388, -15.05], [0.764, 5.356, -15.053], [0.418, 10.712, -15.05], [-0.877, 8.039, -15.046], [-6.956, 8.042, -15.047], [-3.924, 8.051, -15.036], [-5.583, 10.707, -15.031], [-2.586, 10.704, -15.028], [-5.244, 5.355, -15.024], [-2.239, 5.356, -15.019], [1.996, 9.85, -13.537], [-2.337, 7.164, -13.512], [2.201, 6.219, -13.496], [-5.386, 7.156, -13.488], [-5.512, 8.91, -13.48], [-2.458, 8.908, -13.472], [-3.687, 4.444, -13.469], [0.686, 7.122, -13.475], [-2.691, 12.482, -13.466], [-0.673, 4.448, -13.466], [-5.696, 12.491, -13.461], [-4.153, 11.618, -13.449], [-2.141, 3.574, -13.449], [0.866, 3.583, -13.448], [-1.135, 11.603, -13.443], [0.548, 8.954, -13.452], [-0.492, 0.929, -13.451], [-2.822, 14.262, -13.416], [-4.368, 15.127, -13.423], [-7.044, 9.834, -13.382], [-0.786, 6.237, -13.378], [-1.005, 9.828, -13.369], [-3.812, 6.249, -13.353], [-4.032, 9.826, -13.332], [-0.083, 6.742, -11.313], [-0.087, 9.27, -11.309], [0.103, 1.286, -11.306], [-3.986, 6.776, -11.289], [-3.987, 9.316, -11.283], [-3.91, 14.82, -11.29], [2.006, 9.945, -10.083], [2.015, 6.116, -10.079], [-5.955, 6.119, -9.941], [-5.958, 9.946, -9.925], [-2.038, 6.116, -9.918], [-2.031, 9.941, -9.911], [-2.007, 3.985, -8.677], [2.017, 4.049, -8.678], [-1.998, 12.05, -8.633], [2.011, 8.031, -8.499], [-6.001, 8.029, -8.394], [-2.003, 8.026, -8.38], [0.004, 4.013, -7.202], [-4.017, 12.06, -7.181], [0.014, 12.029, -7.178], [3.999, 8.031, -7.061], [0.031, 8.025, -7.049], [-4.007, 8.029, -7.0], [0.0, 2.034, -5.694], [0.003, 5.992, -5.692], [0.005, 10.05, -5.682], [-4.01, 5.984, -5.675], [-4.015, 10.076, -5.677], [-4.016, 14.037, -5.684], [-6.02, 6.02, -4.257], [-6.02, 10.033, -4.257], [2.007, 6.02, -4.257], [-2.007, 2.007, -4.257], [-2.007, 6.02, -4.257], [-2.007, 10.033, -4.257], [-6.02, 8.027, -2.838], [-6.02, 12.04, -2.838], [2.007, 8.027, -2.838], [-2.007, 4.013, -2.838], [-2.007, 8.027, -2.838], [-2.007, 12.04, -2.838], [-4.013, 4.013, -1.419], [-4.013, 8.027, -1.419], [-4.013, 12.04, -1.419], [-8.027, 8.027, -1.419], [0.0, 4.013, -1.419], [0.0, 8.027, -1.419], [-4.013, 6.02, 0.0], [-4.013, 10.033, 0.0], [-4.013, 14.047, 0.0], [0.0, 2.007, 0.0], [0.0, 6.02, 0.0], [0.0, 10.033, 0.0], [-2.007, 2.007, 1.419], [-2.007, 6.02, 1.419], [-2.007, 10.033, 1.419], [-6.02, 6.02, 1.419], [-6.02, 10.033, 1.419], [2.007, 6.02, 1.419], [-2.007, 4.013, 2.838], [-2.007, 8.027, 2.838], [-2.007, 12.04, 2.838], [-6.02, 8.027, 2.838], [-6.02, 12.04, 2.838], [2.007, 8.027, 2.838], [-8.027, 8.027, 4.257], [0.0, 4.013, 4.257], [0.0, 8.027, 4.257], [-4.013, 4.013, 4.257], [-4.013, 8.027, 4.257], [-4.013, 12.04, 4.257], [0.003, 1.999, 5.67], [-0.014, 6.037, 5.686], [-0.026, 10.037, 5.7], [-3.995, 6.016, 5.699], [-4.008, 10.016, 5.688], [-4.026, 14.054, 5.668], [1.994, 6.096, 7.087], [-6.02, 9.954, 7.09], [-2.019, 13.99, 7.078], [-2.006, 2.062, 7.082], [-1.992, 6.049, 7.169], [-2.031, 10.001, 7.172], [1.995, 4.013, 8.368], [1.997, 8.136, 8.538], [-6.026, 7.91, 8.539], [-1.97, 4.023, 8.571], [-2.061, 12.031, 8.568], [-2.009, 8.022, 8.683], [0.104, 3.986, 9.915], [-4.138, 12.05, 9.908], [-0.011, 12.039, 9.928], [4.002, 8.012, 9.969], [-4.074, 7.972, 10.082], [0.05, 8.072, 10.09], [0.767, 1.978, 11.233], [0.707, 5.973, 11.234], [-4.737, 10.062, 11.231], [-4.795, 14.044, 11.236], [0.021, 10.175, 11.502], [-4.06, 5.881, 11.507], [1.579, 10.256, 13.26], [-1.41, 10.271, 13.277], [-5.615, 5.851, 13.304], [-2.634, 5.841, 13.306], [-4.402, 10.289, 13.303], [0.572, 2.262, 13.319], [0.368, 5.824, 13.324], [-4.609, 13.855, 13.337], [-0.999, 3.159, 13.391], [-2.924, 11.193, 13.398], [-1.276, 8.494, 13.402], [-2.757, 7.635, 13.409], [-7.305, 8.5, 13.413], [-3.042, 12.947, 13.415], [-1.112, 4.915, 13.416], [1.716, 8.485, 13.418], [-4.295, 8.506, 13.43], [-5.751, 7.639, 13.427], [3.272, 7.63, 13.44], [0.05, 11.186, 13.446], [-5.978, 11.206, 13.448], [0.26, 7.618, 13.456], [-4.089, 4.922, 13.46], [1.939, 4.908, 13.482], [-1.198, 6.715, 14.977], [1.824, 6.713, 14.982], [-2.854, 9.41, 14.988], [0.45, 4.034, 14.985], [-3.188, 14.74, 14.984], [-4.5, 12.058, 14.986], [-5.868, 9.415, 14.99], [-0.858, 1.385, 14.994], [-2.534, 4.032, 15.003], [-4.195, 6.72, 15.002], [-1.515, 12.063, 15.006], [0.152, 9.407, 15.009], [0.339, 5.811, 16.536], [-4.666, 13.836, 16.538], [-2.664, 5.806, 16.547], [-5.676, 5.808, 16.549], [-7.351, 8.493, 16.547], [-6.011, 11.171, 16.55], [-4.336, 8.499, 16.555], [-2.994, 11.161, 16.557], [-1.002, 3.136, 16.558], [-1.331, 8.486, 16.558], [0.008, 11.161, 16.565], [1.685, 8.485, 16.561], [-1.197, 6.711, 17.197], [0.473, 4.04, 17.199], [-5.879, 9.395, 17.199], [-4.207, 6.715, 17.208], [-2.535, 4.039, 17.212], [-0.862, 1.36, 17.203], [-3.205, 14.741, 17.197], [-1.53, 12.066, 17.213], [0.142, 9.384, 17.213], [1.813, 6.709, 17.196], [-4.538, 12.067, 17.199], [-2.866, 9.39, 17.203], [-1.329, 8.484, 18.776], [0.343, 5.81, 18.767], [-6.011, 11.166, 18.77], [-4.338, 8.489, 18.774], [-2.665, 5.811, 18.774], [-0.994, 3.136, 18.776], [-7.348, 8.487, 18.771], [-5.677, 5.813, 18.775], [0.009, 11.162, 18.782], [1.683, 8.483, 18.776], [-4.672, 13.838, 18.768], [-3.0, 11.163, 18.777], [-2.782, 7.597, 20.347], [-1.108, 4.921, 20.345], [0.564, 2.246, 20.344], [-5.792, 7.598, 20.345], [-4.119, 4.922, 20.347], [1.567, 10.271, 20.347], [3.24, 7.596, 20.344], [-3.116, 12.948, 20.346], [-1.444, 10.271, 20.348], [0.229, 7.595, 20.345], [1.901, 4.922, 20.343], [-4.454, 10.273, 20.346], [-1.228, 6.7, 20.347], [0.445, 4.025, 20.346], [-5.911, 9.377, 20.346], [-4.239, 6.701, 20.348], [-2.565, 4.025, 20.35], [-0.893, 1.348, 20.348], [-3.236, 14.727, 20.346], [-1.563, 12.052, 20.35], [0.11, 9.374, 20.35], [1.782, 6.699, 20.345], [-4.573, 12.052, 20.346], [-2.901, 9.376, 20.349], [-1.332, 8.488, 21.926], [0.341, 5.813, 21.924], [-6.014, 11.164, 21.925], [-4.342, 8.489, 21.926], [-2.669, 5.814, 21.926], [-0.996, 3.137, 21.925], [-7.351, 8.489, 21.925], [-5.68, 5.814, 21.926], [0.006, 11.164, 21.927], [1.679, 8.488, 21.926], [-4.676, 13.84, 21.924], [-3.004, 11.164, 21.926], [-1.202, 6.714, 23.492], [0.47, 4.038, 23.491], [-5.884, 9.39, 23.492], [-4.212, 6.714, 23.492], [-2.54, 4.038, 23.492], [-0.868, 1.363, 23.491], [-3.209, 14.741, 23.492], [-1.536, 12.065, 23.492], [0.136, 9.39, 23.492], [1.808, 6.714, 23.491], [-4.547, 12.065, 23.492], [-2.874, 9.39, 23.493], [-1.332, 8.488, 24.146], [0.34, 5.813, 24.145], [-6.014, 11.164, 24.145], [-4.342, 8.488, 24.146], [-2.67, 5.813, 24.146], [-0.998, 3.137, 24.145], [-7.352, 8.488, 24.145], [-5.679, 5.812, 24.146], [0.006, 11.164, 24.146], [1.678, 8.488, 24.145], [-4.676, 13.839, 24.145], [-3.004, 11.164, 24.146], [-1.2, 6.717, 25.712], [0.473, 4.041, 25.71], [-5.881, 9.392, 25.712], [-4.21, 6.717, 25.713], [-2.538, 4.041, 25.712], [-0.865, 1.365, 25.711], [-3.206, 14.743, 25.712], [-1.534, 12.067, 25.713], [0.138, 9.392, 25.712], [1.811, 6.716, 25.711], [-4.543, 12.067, 25.712], [-2.872, 9.392, 25.714], [-1.304, 8.508, 27.292], [0.368, 5.832, 27.288], [-5.984, 11.181, 27.289], [-4.313, 8.507, 27.294], [-2.642, 5.832, 27.29], [-0.969, 3.156, 27.286], [-7.322, 8.506, 27.289], [-5.651, 5.83, 27.292], [0.033, 11.182, 27.29], [1.706, 8.506, 27.288], [-4.647, 13.857, 27.289], [-2.975, 11.181, 27.293], [-2.761, 7.61, 27.294], [-1.089, 4.935, 27.29], [0.586, 2.258, 27.289], [-5.77, 7.609, 27.293], [-4.099, 4.934, 27.294], [1.586, 10.285, 27.291], [3.261, 7.608, 27.29], [-3.094, 12.959, 27.293], [-1.424, 10.285, 27.295], [0.249, 7.61, 27.291], [1.923, 4.933, 27.29], [-4.432, 10.284, 27.294], [-1.205, 6.724, 28.865], [0.469, 4.045, 28.857], [-5.883, 9.395, 28.866], [-4.216, 6.722, 28.868], [-2.54, 4.046, 28.86], [-0.868, 1.369, 28.857], [-3.208, 14.744, 28.865], [-1.537, 12.071, 28.869], [0.132, 9.397, 28.866], [1.809, 6.72, 28.86], [-4.548, 12.07, 28.866], [-2.875, 9.396, 28.874], [-1.34, 8.497, 30.445], [0.336, 5.818, 30.425], [-6.022, 11.167, 30.433], [-4.347, 8.495, 30.444], [-2.677, 5.82, 30.43], [-1.002, 3.14, 30.426], [-7.355, 8.491, 30.431], [-5.687, 5.814, 30.441], [0.003, 11.168, 30.433], [1.671, 8.493, 30.426], [-4.68, 13.84, 30.437], [-3.01, 11.168, 30.441]]}, "structure_relaxed_in_r2scan": {"lattice_angstrom": [[4.013, 8.027, 0.0], [-8.027, 8.027, 0.0], [0.904, 3.108, 47.635]], "species": ["B", "B", "B", "B", "B", "B", "B", "B", "B", "B", "B", "B", "W", "W", "W", "W", "W", "W", "W", "W", "W", "W", "W", "W", "B", "B", "B", "B", "B", "B", "B", "B", "B", "B", "B", "B", "B", "B", "B", "B", "B", "B", "B", "B", "B", "B", "B", "B", "Ge", "Ge", "Ge", "Ge", "Ge", "Ge", "Ge", "Ge", "Ge", "Ge", "Ge", "Ge", "Ge", "Ge", "Ge", "Ge", "Ge", "Ge", "Ge", "Ge", "Ge", "Ge", "Ge", "Ge", "Ge", "Ge", "Ge", "Ge", "Ge", "Ge", "Ge", "Ge", "Ge", "Ge", "Ge", "Ge", "Ge", "Ge", "Ge", "Ge", "Ge", "Ge", "Ge", "Ge", "Ge", "Ge", "Ge", "Ge", "Ge", "Ge", "Ge", "Ge", "Ge", "Ge", "Ge", "Ge", "Ge", "Ge", "Ge", "Ge", "Ge", "Ge", "Ge", "Ge", "Ge", "Ge", "Ge", "Ge", "Ge", "Ge", "Ge", "Ge", "Ge", "Ge", "Ge", "Ge", "Ge", "Ge", "Ge", "Ge", "Ge", "Ge", "Ge", "Ge", "Ge", "Ge", "Ge", "Ge", "Ge", "Ge", "Ge", "Ge", "Ge", "Ge", "Ge", "Ge", "Ge", "Ge", "Ge", "Ge", "Ge", "Ge", "B", "B", "B", "B", "B", "B", "B", "B", "B", "B", "B", "B", "B", "B", "B", "B", "B", "B", "B", "B", "B", "B", "B", "B", "W", "W", "W", "W", "W", "W", "W", "W", "W", "W", "W", "W", "B", "B", "B", "B", "B", "B", "B", "B", "B", "B", "B", "B", "B", "B", "B", "B", "B", "B", "B", "B", "B", "B", "B", "B", "W", "W", "W", "W", "W", "W", "W", "W", "W", "W", "W", "W", "B", "B", "B", "B", "B", "B", "B", "B", "B", "B", "B", "B", "B", "B", "B", "B", "B", "B", "B", "B", "B", "B", "B", "B", "W", "W", "W", "W", "W", "W", "W", "W", "W", "W", "W", "W", "B", "B", "B", "B", "B", "B", "B", "B", "B", "B", "B", "B", "B", "B", "B", "B", "B", "B", "B", "B", "B", "B", "B", "B", "W", "W", "W", "W", "W", "W", "W", "W", "W", "W", "W", "W", "B", "B", "B", "B", "B", "B", "B", "B", "B", "B", "B", "B", "B", "B", "B", "B", "B", "B", "B", "B", "B", "B", "B", "B", "W", "W", "W", "W", "W", "W", "W", "W", "W", "W", "W", "W", "B", "B", "B", "B", "B", "B", "B", "B", "B", "B", "B", "B"], "cartesian_positions_angstrom": [[2.238, 6.28, -16.577], [0.909, 3.598, -16.583], [-2.11, 3.608, -16.569], [-2.442, 8.957, -16.568], [-5.454, 8.956, -16.571], [-1.111, 11.631, -16.565], [0.569, 8.954, -16.566], [-2.779, 14.306, -16.564], [-0.433, 0.926, -16.569], [-4.113, 11.617, -16.568], [-0.768, 6.273, -16.557], [-3.78, 6.27, -16.55], [-0.549, 2.708, -15.021], [2.112, 8.056, -15.021], [-4.249, 13.401, -15.019], [0.763, 5.36, -15.022], [0.411, 10.738, -15.016], [-0.88, 8.055, -15.011], [-6.958, 8.073, -15.016], [-3.927, 8.07, -14.994], [-5.583, 10.729, -15.014], [-2.589, 10.724, -15.008], [-5.243, 5.364, -14.988], [-2.236, 5.365, -14.983], [1.986, 9.869, -13.518], [-2.347, 7.172, -13.51], [2.202, 6.243, -13.5], [-5.394, 7.17, -13.486], [-5.508, 8.935, -13.476], [-2.471, 8.931, -13.462], [-3.699, 4.453, -13.419], [0.678, 7.139, -13.504], [-2.706, 12.501, -13.448], [-0.676, 4.456, -13.419], [-5.704, 12.507, -13.448], [-4.156, 11.632, -13.429], [-2.144, 3.585, -13.434], [0.862, 3.596, -13.424], [-1.14, 11.615, -13.424], [0.536, 8.973, -13.434], [-0.486, 0.951, -13.44], [-2.83, 14.287, -13.384], [-4.381, 15.159, -13.454], [-7.045, 9.855, -13.395], [-0.781, 6.253, -13.359], [-1.026, 9.843, -13.384], [-3.814, 6.265, -13.342], [-4.043, 9.839, -13.345], [-0.115, 6.691, -11.272], [-0.038, 9.208, -11.28], [0.063, 1.24, -11.275], [-3.981, 6.747, -11.258], [-3.98, 9.289, -11.264], [-3.894, 14.782, -11.27], [2.005, 9.909, -10.042], [2.018, 6.081, -10.092], [-5.95, 6.093, -9.933], [-5.971, 9.94, -9.955], [-2.048, 6.081, -9.893], [-2.006, 9.943, -9.949], [-2.016, 3.96, -8.647], [2.016, 4.027, -8.674], [-1.988, 12.028, -8.621], [2.013, 7.991, -8.479], [-6.0, 8.025, -8.407], [-2.005, 8.028, -8.396], [0.006, 4.002, -7.194], [-4.013, 12.046, -7.18], [0.01, 12.017, -7.156], [4.008, 8.017, -7.054], [0.023, 8.012, -7.044], [-4.006, 8.031, -7.005], [0.001, 2.024, -5.691], [0.001, 5.983, -5.688], [0.004, 10.039, -5.675], [-4.009, 5.984, -5.676], [-4.015, 10.072, -5.675], [-4.013, 14.023, -5.682], [-6.02, 6.02, -4.257], [-6.02, 10.033, -4.257], [2.007, 6.02, -4.257], [-2.007, 2.007, -4.257], [-2.007, 6.02, -4.257], [-2.007, 10.033, -4.257], [-6.02, 8.027, -2.838], [-6.02, 12.04, -2.838], [2.007, 8.027, -2.838], [-2.007, 4.013, -2.838], [-2.007, 8.027, -2.838], [-2.007, 12.04, -2.838], [-4.013, 4.013, -1.419], [-4.013, 8.027, -1.419], [-4.013, 12.04, -1.419], [-8.027, 8.027, -1.419], [0.0, 4.013, -1.419], [0.0, 8.027, -1.419], [-4.013, 6.02, 0.0], [-4.013, 10.033, 0.0], [-4.013, 14.047, 0.0], [0.0, 2.007, 0.0], [0.0, 6.02, 0.0], [0.0, 10.033, 0.0], [-2.007, 2.007, 1.419], [-2.007, 6.02, 1.419], [-2.007, 10.033, 1.419], [-6.02, 6.02, 1.419], [-6.02, 10.033, 1.419], [2.007, 6.02, 1.419], [-2.007, 4.013, 2.838], [-2.007, 8.027, 2.838], [-2.007, 12.04, 2.838], [-6.02, 8.027, 2.838], [-6.02, 12.04, 2.838], [2.007, 8.027, 2.838], [-8.027, 8.027, 4.257], [0.0, 4.013, 4.257], [0.0, 8.027, 4.257], [-4.013, 4.013, 4.257], [-4.013, 8.027, 4.257], [-4.013, 12.04, 4.257], [0.004, 2.001, 5.67], [-0.009, 6.034, 5.683], [-0.023, 10.038, 5.698], [-3.993, 6.015, 5.699], [-4.011, 10.019, 5.685], [-4.024, 14.053, 5.668], [1.998, 6.08, 7.086], [-6.021, 9.971, 7.089], [-2.016, 13.998, 7.074], [-2.006, 2.06, 7.082], [-1.988, 6.036, 7.161], [-2.029, 10.019, 7.159], [1.999, 4.014, 8.386], [2.005, 8.126, 8.529], [-6.025, 7.924, 8.532], [-1.978, 4.019, 8.582], [-2.054, 12.042, 8.57], [-2.005, 8.028, 8.646], [0.103, 4.004, 9.94], [-4.129, 12.049, 9.935], [-0.018, 12.057, 9.96], [4.005, 8.018, 9.968], [-4.055, 7.992, 10.044], [0.044, 8.069, 10.052], [0.766, 1.974, 11.221], [0.72, 6.011, 11.234], [-4.747, 10.039, 11.219], [-4.79, 14.057, 11.226], [0.018, 10.163, 11.506], [-4.077, 5.924, 11.523], [1.596, 10.263, 13.298], [-1.41, 10.272, 13.32], [-5.616, 5.834, 13.302], [-2.636, 5.829, 13.319], [-4.408, 10.288, 13.323], [0.586, 2.267, 13.342], [0.377, 5.827, 13.337], [-4.62, 13.853, 13.35], [-0.986, 3.158, 13.409], [-2.939, 11.186, 13.412], [-1.285, 8.492, 13.42], [-2.751, 7.628, 13.439], [-7.31, 8.501, 13.427], [-3.044, 12.949, 13.42], [-1.097, 4.922, 13.425], [1.722, 8.491, 13.435], [-4.303, 8.505, 13.447], [-5.754, 7.635, 13.455], [3.276, 7.631, 13.451], [0.053, 11.162, 13.466], [-5.974, 11.195, 13.477], [0.265, 7.624, 13.472], [-4.081, 4.923, 13.504], [1.944, 4.914, 13.511], [-1.203, 6.71, 14.966], [1.819, 6.714, 14.972], [-2.861, 9.416, 14.98], [0.453, 4.029, 14.97], [-3.189, 14.736, 14.975], [-4.499, 12.05, 14.972], [-5.873, 9.418, 14.985], [-0.859, 1.39, 14.99], [-2.521, 4.019, 14.988], [-4.201, 6.714, 14.991], [-1.527, 12.05, 14.991], [0.15, 9.407, 15.003], [0.341, 5.813, 16.532], [-4.659, 13.838, 16.534], [-2.662, 5.806, 16.537], [-5.672, 5.808, 16.537], [-7.348, 8.492, 16.539], [-6.006, 11.168, 16.542], [-4.332, 8.498, 16.546], [-2.994, 11.163, 16.545], [-0.994, 3.135, 16.547], [-1.325, 8.485, 16.548], [0.013, 11.16, 16.546], [1.69, 8.486, 16.549], [-1.199, 6.712, 17.175], [0.473, 4.042, 17.181], [-5.878, 9.389, 17.187], [-4.207, 6.714, 17.185], [-2.534, 4.037, 17.189], [-0.86, 1.356, 17.187], [-3.202, 14.741, 17.177], [-1.53, 12.067, 17.19], [0.142, 9.382, 17.193], [1.814, 6.71, 17.177], [-4.536, 12.066, 17.183], [-2.867, 9.385, 17.186], [-1.334, 8.486, 18.771], [0.342, 5.808, 18.762], [-6.015, 11.168, 18.766], [-4.339, 8.485, 18.771], [-2.669, 5.807, 18.768], [-0.996, 3.136, 18.773], [-7.35, 8.486, 18.771], [-5.678, 5.81, 18.771], [0.006, 11.159, 18.775], [1.68, 8.482, 18.776], [-4.676, 13.835, 18.764], [-3.002, 11.159, 18.771], [-2.789, 7.592, 20.339], [-1.116, 4.918, 20.338], [0.557, 2.242, 20.335], [-5.797, 7.593, 20.334], [-4.126, 4.918, 20.342], [1.559, 10.268, 20.338], [3.232, 7.594, 20.337], [-3.122, 12.945, 20.339], [-1.451, 10.268, 20.34], [0.221, 7.593, 20.334], [1.893, 4.919, 20.339], [-4.46, 10.269, 20.334], [-1.232, 6.697, 20.336], [0.44, 4.022, 20.336], [-5.913, 9.372, 20.339], [-4.241, 6.698, 20.34], [-2.569, 4.021, 20.338], [-0.896, 1.345, 20.341], [-3.237, 14.724, 20.334], [-1.566, 12.048, 20.338], [0.107, 9.369, 20.343], [1.778, 6.697, 20.335], [-4.576, 12.049, 20.334], [-2.904, 9.371, 20.344], [-1.335, 8.486, 21.92], [0.338, 5.811, 21.914], [-6.018, 11.164, 21.915], [-4.347, 8.488, 21.921], [-2.671, 5.809, 21.915], [-1.0, 3.136, 21.916], [-7.354, 8.485, 21.918], [-5.683, 5.81, 21.916], [0.002, 11.165, 21.915], [1.677, 8.484, 21.919], [-4.68, 13.838, 21.914], [-3.007, 11.165, 21.914], [-1.197, 6.716, 23.481], [0.476, 4.038, 23.479], [-5.878, 9.387, 23.479], [-4.207, 6.717, 23.481], [-2.534, 4.038, 23.481], [-0.862, 1.361, 23.479], [-3.203, 14.743, 23.479], [-1.531, 12.066, 23.481], [0.141, 9.388, 23.481], [1.813, 6.716, 23.48], [-4.542, 12.066, 23.479], [-2.868, 9.386, 23.482], [-1.335, 8.491, 24.134], [0.339, 5.815, 24.134], [-6.015, 11.165, 24.134], [-4.344, 8.491, 24.136], [-2.672, 5.815, 24.136], [-1.0, 3.139, 24.134], [-7.354, 8.487, 24.134], [-5.681, 5.816, 24.136], [0.003, 11.166, 24.136], [1.675, 8.49, 24.135], [-4.678, 13.844, 24.134], [-3.005, 11.164, 24.136], [-1.195, 6.72, 25.702], [0.476, 4.041, 25.699], [-5.873, 9.394, 25.7], [-4.209, 6.721, 25.702], [-2.531, 4.04, 25.698], [-0.862, 1.372, 25.7], [-3.2, 14.744, 25.697], [-1.529, 12.069, 25.699], [0.139, 9.396, 25.702], [1.819, 6.716, 25.697], [-4.54, 12.069, 25.699], [-2.866, 9.392, 25.701], [-1.3, 8.508, 27.28], [0.373, 5.834, 27.273], [-5.98, 11.182, 27.276], [-4.309, 8.507, 27.281], [-2.638, 5.834, 27.275], [-0.966, 3.158, 27.282], [-7.318, 8.508, 27.273], [-5.647, 5.833, 27.28], [0.037, 11.184, 27.28], [1.711, 8.507, 27.272], [-4.642, 13.859, 27.275], [-2.971, 11.181, 27.279], [-2.753, 7.609, 27.281], [-1.08, 4.937, 27.272], [0.593, 2.259, 27.273], [-5.762, 7.611, 27.279], [-4.09, 4.936, 27.275], [1.595, 10.285, 27.277], [3.27, 7.611, 27.274], [-3.085, 12.96, 27.277], [-1.415, 10.286, 27.278], [0.258, 7.611, 27.278], [1.931, 4.934, 27.272], [-4.422, 10.285, 27.276], [-1.201, 6.721, 28.842], [0.473, 4.046, 28.835], [-5.88, 9.396, 28.843], [-4.21, 6.72, 28.843], [-2.539, 4.048, 28.839], [-0.864, 1.365, 28.837], [-3.205, 14.745, 28.836], [-1.533, 12.063, 28.845], [0.137, 9.392, 28.843], [1.809, 6.718, 28.836], [-4.544, 12.066, 28.84], [-2.87, 9.394, 28.854], [-1.336, 8.492, 30.445], [0.339, 5.817, 30.418], [-6.017, 11.164, 30.425], [-4.343, 8.49, 30.441], [-2.674, 5.819, 30.424], [-1.0, 3.143, 30.422], [-7.35, 8.487, 30.421], [-5.684, 5.814, 30.434], [0.004, 11.164, 30.429], [1.673, 8.489, 30.416], [-4.675, 13.839, 30.429], [-3.007, 11.162, 30.43]]}}], "notes_on_the_results": {"notes": ["at hole barriers under 0.02 eV the Fermi level is inside r²SCAN's own valence band, whose holes may hold the barrier up", "the search could add or remove atoms at the chemical potentials given, as if from a reservoir, and the interface energy includes what that gained; had the two crystals been their only source, with pure elements left over, the same cells would give 2.29 J/m², or less if those elements reacted in turn"]}, "run_times": ["structure search with the learned potential PET-MAD, 2 runs (323 to 342 atoms): 2,140 to 2,205 s each on 16 vCPUs (AMD EPYC).", "r²SCAN relaxation in our DFT code, 2 runs (323 to 342 atoms): 345 to 422 s each on 60 vCPUs (AMD EPYC).", "r²SCAN single point in our DFT code (323 atoms): 659 s on 60 vCPUs (AMD EPYC).", "r²SCAN single point in our DFT code (342 atoms): 748 s on 60 vCPUs (AMD EPYC)."]}